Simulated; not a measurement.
{"formula": "ScCoAs", "space_group": "P2_1/m", "property": "plasma frequency and Fermi velocity", "method": {"name": "r²SCAN", "program": "The DFT code and BoltzTraP2 26.3.1", "known_error": "In our tests on 28 metals, its plasma frequencies missed the measured ones by 13% in the median and were mostly too high, most of all in the magnets Fe and FeSn, at 1.7 and 2.6 times the measured."}, "notes": ["BoltzTraP2 interpolated the bands from 558 irreducible k-points. The sums over the Fermi surface are at 300 K, without spin–orbit coupling. The plasma frequency is Drude's, unscreened. All electrons are taken to have one mean free path λ, which isn't calculated. Correlations that make electrons heavier are left out.", "These are the figures of the magnetic order that is given, and can change much with that order.", "The remaining notes are on the crystal's structure and ground state.", "r²SCAN puts the magnetic metals Cr, Fe and Co too low in energy beside many of their compounds, so one that has been made can seem unstable, most of all where that element is among its competing phases.", "r²SCAN can give a metal moments that are too large, or that the real one lacks, and can choose the wrong order."], "caution": "The crystal's structure or ground state is in some doubt; see the notes after the results.", "values": {"plasma_frequency_eV": 1.57, "rms_fermi_velocity_1e5_m_per_s": 1.75, "resistivity_times_mean_free_path_1e-16_ohm_m2": 40.2, "lowest_plasma_frequency_eV": 0.82, "highest_plasma_frequency_eV": 2.23, "resistivity_times_mean_free_path_along_best_axis_1e-16_ohm_m2": 22.3, "resistivity_times_mean_free_path_along_worst_axis_1e-16_ohm_m2": 109, "spin_polarisation_of_current_percent": -16}, "structure": {"cell": {"a": 6.389, "b": 3.875, "c": 10.953, "beta": 90.07}, "sites": [["Sc", "2e", 0.0124, 0.25, 0.3008], ["Sc", "2e", 0.5102, 0.25, 0.3723], ["Sc", "2e", 0.6682, 0.25, 0.0755], ["Co", "2e", 0.0084, 0.25, 0.9132], ["Co", "2e", 0.1494, 0.25, 0.54], ["Co", "2e", 0.6522, 0.25, 0.7916], ["As", "2e", 0.2337, 0.25, 0.0934], ["As", "2e", 0.2743, 0.25, 0.7506], ["As", "2e", 0.7745, 0.25, 0.5741]], "relaxed_in": "r²SCAN", "starting_structure": "a calculated one from the Alexandria database"}, "ground_state": {"method": "r²SCAN", "program": "dft", "energy_above_hull_meV_per_atom": 153, "magnetic_order": "ferromagnetic"}, "notes_on_the_results": {"notes": ["The plasma frequency is 2.23 eV along b, 1.32 at 2° from the normal to the bc plane and 0.82 at 2° from c, with a root mean square of 1.57.", "The resistivity times λ is 22.3 × 10⁻¹⁶ Ω m² along b, 48.5 at 3° from the normal to the bc plane and 109 at 3° from c, with a harmonic mean of 40.2.", "The mean plasma frequency is 1.02 eV for the majority spin and 1.20 eV for the minority spin, which add in squares. In these sums the two spins have 0.07 and 0.39 states per eV and atom, with root-mean-square velocities of 2.89 and 1.45 × 10⁵ m/s. With one relaxation time, the current's spin polarisation is 16%, in favour of the minority spin.", "The remaining notes are on the crystal's structure and ground state.", "Another structure of this formula, one built by analogy with a form of ScCoP, in space group Pnma, lies 20 meV per atom below the crystal."]}, "run_times": {"this_property": ["r²SCAN single point with band energies, 6 runs (18 atoms, 336 k-points, spin-polarised): from 43 s (bands at 279 k-points) to 3.0 min (bands at 320 k-points) on 16 vCPUs, summing to 13 min.", "BoltzTraP2, band interpolation and Boltzmann transport, 3 runs (18 atoms, 17 bands): from 5 s (80 irreducible k-points) to 6 s (558 irreducible k-points) on 4 vCPUs (AMD EPYC), summing to 16 s.", "Together these used 3.4 vCPU-hours."]}}